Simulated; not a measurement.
{"formula": "Ag3AlTe4", "space_group": "I-42m", "property": "relaxed structure and formation energy", "method": {"name": "r²SCAN+rVV10", "program": "dft"}, "notes": ["A learned potential took the relaxation's first steps, and DFT finished it. No distortion of lower symmetry was looked for, except any that an order of spins or orbitals brings, so the crystal may be unstable against one.", "The values with spin–orbit coupling rest on a further run, with no atom moved. All the others leave it out.", "The hull is built from a list of measured and predicted phases of these elements, in the same method. Most of those were relaxed by a learned potential and then loosely by DFT, which in a few left the potential's cell as it was.", "In our tests the cohesive energies of 22 transition metals missed by 0.4 eV per atom on average, and a compound carries its elements' errors in proportion.", "The states at the Fermi level are averaged over about 0.1 eV.", "A label such as Ag1 counts that element's sites, in the structure's order.", "The formation energy is relative to fcc Ag, fcc Al and trigonal Te.", "Our list of phases has no other structure of this formula, so none was compared."], "structure": {"cell": {"a": 6.186, "c": 12.697}, "sites": [["Ag", "2a", 0, 0, 0], ["Ag", "4d", 0, 0.5, 0.25], ["Al", "2b", 0, 0, 0.5], ["Te", "8i", 0.2423, 0.2423, 0.3791]], "relaxed_in": "r²SCAN+rVV10", "before_relaxation": {"source": "a calculated one from the Alexandria database", "space_group": "I-42m", "cell": {"a": 6.294, "c": 12.787}, "sites": [["Ag", "2a", 0, 0, 0], ["Ag", "4d", 0, 0.5, 0.25], ["Al", "2b", 0, 0, 0.5], ["Te", "8i", 0.2416, 0.2416, 0.3793]]}}, "values": {"formation_energy_eV_per_atom": -0.142, "energy_above_hull_meV_per_atom": 88, "cohesive_energy_eV_per_atom": 3.05, "band_gap_eV": 0.0, "states_at_fermi_level_per_eV_per_atom": 0.71, "unenhanced_sommerfeld_coefficient_mJ_per_K2_per_mol_of_atoms": 1.66, "density_g_per_cm3": 5.89, "volume_Å3_per_atom": 30.36, "magnetic_order": "none", "formation_energy_with_spin_orbit_eV_per_atom": -0.146, "band_gap_with_spin_orbit_eV": 0.0, "states_at_fermi_level_with_spin_orbit_per_eV_per_atom": 0.56, "dimensions_of_bonding": 3, "is_polar": false, "nearest_neighbours_Å": {"Al–Te": 2.62, "Ag–Te": 2.73}, "neighbours": {"Ag1": "4 Te at 2.73 Å [AgTe₄ tetrahedron]", "Ag2": "4 Te at 2.73 Å [AgTe₄ tetrahedron]", "Al": "4 Te at 2.62 Å [AlTe₄ tetrahedron]", "Te": "1 Al at 2.62 Å and 3 Ag at 2.73 Å"}, "lowest_mixture_of_other_formulas": [{"formula": "AgAlTe2", "space_group": "I-42d", "share_of_atoms": 0.5, "formation_energy_eV_per_atom": -0.398, "structure_is_from": "the Materials Project"}, {"formula": "Ag2Te", "space_group": "P2_1/c", "share_of_atoms": 0.375, "formation_energy_eV_per_atom": -0.081, "structure_is_from": "the Materials Project"}, {"formula": "Te", "share_of_atoms": 0.125}], "energy_above_that_mixture_meV_per_atom": 88}, "notes_on_the_results": {"notes": ["Through its 4 Te, each Ag shares corners with 8 Ag (Ag–Te–Ag 106 to 108°) and 4 Al. Through its 4 Te, Al shares corners with 12 Ag.", "No lower state came from starting with parallel or opposed spins."], "on_the_method": {"known_error": "On compounds with a large volume per atom in our tests, it missed measured formation enthalpies by 0.06 eV per atom and volumes by 1.7% on average. Its competing phases and elements may have used any of our builds. Put on one zero, their energies agreed within 0.13 meV per atom in nine of ten, but about one magnetic run in fifty ended in another state."}}, "run_times": {"relaxation_and_ground_state": ["The learned potential PET-MAD, first guess at the structure, which DFT may not use (8 atoms): 13 s on 4 vCPUs (AMD EPYC).", "r²SCAN+rVV10 single point, 9 runs (8 atoms): from 8 s (128 k-points, light settings) to 21 s (147 k-points, spin-polarised, light settings) on 4 vCPUs (AMD EPYC), summing to 2.3 min.", "r²SCAN+rVV10 single point, 3 runs (16 atoms, 64 k-points, spin-polarised, light settings): 12 to 14 s each on 16 vCPUs (AMD EPYC), summing to 38 s.", "r²SCAN+rVV10 relaxation (8 atoms, 147 k-points, 5 steps): 8 s on 16 vCPUs (AMD EPYC).", "r²SCAN+rVV10 single point with band energies (8 atoms, 200 k-points, bands at 99 k-points): 9 s on 16 vCPUs (AMD EPYC).", "r²SCAN+rVV10 single point with density of states (8 atoms, 75 k-points, 600-point k-mesh for the density of states): 19 s on 4 vCPUs (Intel Xeon).", "r²SCAN+rVV10+SOC single point with density of states (8 atoms, 75 k-points, 600-point k-mesh for the density of states): 16 s on 16 vCPUs (AMD EPYC).", "Together these used 30 vCPU-minutes."]}}